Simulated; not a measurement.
{"formula": "ZnP2O6", "space_group": "C2/c", "property": "point defect", "of": {"defect": "N on O's site", "site": ["O", "8f", 0.148, 0.494, 0.4584]}, "method": {"name": "HSE06 supercell at one k-point, with the atoms held where r²SCAN left them after a search in PBEsol, and corrected for its size", "program": "VASP 6.6.1, with our DFT code for the band gap and the permittivities, and pydefect 0.10.1 for the correction"}, "notes": ["Only the nearest neighbours are listed, so longer bonds may be left out.", "The remaining notes are on the crystal's structure and ground state.", "The gap in r²SCAN is typically 20 to 30% too narrow, by our tests."], "caution": "Some of these results are doubtful; see the notes after them.", "structure": {"cell": {"a": 9.752, "b": 8.874, "c": 4.982, "beta": 108.44}, "sites": [["Zn", "4e", 0, 0.117, 0.25], ["P", "8f", 0.2132, 0.4101, 0.241], ["O", "8f", 0.125, 0.0734, 0.6578], ["O", "8f", 0.148, 0.494, 0.4584], ["O", "8f", 0.1495, 0.2571, 0.191]], "relaxed_in": "r²SCAN", "starting_structure": "a measured one from the Crystallography Open Database"}, "values": {"host_band_gap_eV": 7.08, "stable_charges": [0, -1], "further_charges_may_be_stable": true, "transition_levels": [{"charges": "0/-1", "above_valence_band_eV": 2.34, "below_conduction_band_eV": 4.74}]}, "ground_state": {"method": "r²SCAN", "program": "our DFT code", "energy_above_hull_meV_per_atom": 0, "magnetic_order": "none"}, "notes_on_the_results": {"notes": ["Charges from +1 to −1 were calculated, in a supercell of 72 atoms whose images lie 9.8 Å apart. There, at one mean-value k-point, away from Γ, VASP relaxed ten defect structures with PBEsol, and then, with r²SCAN, the best at each charge that the defect held. A relaxation stops, often at its first step in the second functional, once it is predicted to gain under 4 meV more in the first or 8 meV in the second, and that gain is counted. One that runs out of steps may have up to 50 meV left. The size correction (after Kumagai and Oba) uses a static permittivity of 5.6 to 7.5 by axis. Of three sites it is on the one that is lowest at a charge of −1, by 0.93 and 1.35 eV in PBEsol. Its other charges were started only there, and on another site its levels may differ.", "VASP then ran HSE06 on three of the defect's structures and on the perfect cell, with the atoms held. Those are the states that were stable in r²SCAN or might become so, and the hybrid hasn't tested any other charge. The valence-band top is the perfect cell's highest level, moved by r²SCAN's step from its k-point to the true top, and the gap of 7.1 eV is HSE06's by our DFT code.", "The study in r²SCAN has these doubts. At a charge of +1, but for the move of the valence-band top to HSE06's, holes are bound hardly more deeply than in the perfect crystal, if at all, and may lie on the host. So that charge isn't counted. Whether a charge more positive than 0 is stable isn't known, since that turns on an energy that this method can't give. The hybrid ran only on its structures, so a level beside a charge of +1 isn't settled here either.", "As the Fermi level rises through the gap, the defect's charge goes from 0 to −1. (0/−1) lies 2.34 eV above the valence-band top and 4.74 eV below the conduction-band bottom. No positive state was found to be stable in the gap (though the crossing (+1/0) lies only 0.35 eV inside the valence band).", "Counting from the valence-band top, the study from r²SCAN's energies, in the same gap, has (+1/0) at 0.47 eV; (0/−1) at 2.47 eV. Not all of that study's levels are settled.", "At a charge of −1, it has 2 P at 1.56 Å, where O had 2 P at 1.60 Å. At a charge of 0, with one unpaired electron and 68% of the atoms' spin on one N, it has 2 P at 1.64 Å, where O had 2 P at 1.60 Å.", "At a charge of +1, HSE06 leaves a force of 2.0 eV/Å, net of any in the perfect cell, on an atom of a localised state that misses being stable by 0.35 eV, so that state might gain up to some tenths of an eV by relaxing.", "HSE06 often makes so wide a gap too narrow, by a few tenths of an eV or, in the widest, by over 2 eV, so levels may lie further from one edge or both than is given, and one just inside the true gap may be missed."], "on_the_method": {"known_error": "Only two deep acceptors' levels were checked, which were 0.06 and 0.13 eV deeper than measured."}}, "run_times": {"this_property": ["Our DFT code, r²SCAN single point (18 atoms, 48 k-points): 9 s on 4 vCPUs (AMD EPYC).", "Our DFT code, HSE06 single point with band energies (18 atoms, 30 k-points, bands at 3 k-points): 57 s on 16 vCPUs (AMD EPYC).", "Our DFT code, r²SCAN single point with band energies (18 atoms, 90 k-points, bands at 4 k-points): 16 s on 4 vCPUs (AMD EPYC).", "Our DFT code, r²SCAN DFPT Γ-point phonons, permittivity and Born charges with their ground state (18 atoms, 48 k-points, further k-points of its own for the field's response): 29 s on 16 vCPUs (AMD EPYC).", "pydefect, finite-size charge corrections, 12 runs: 2 s each on 4 vCPUs (AMD EPYC), summing to 24 s.", "Its runs, timed or not, include those on the perfect crystal, and the semilocal search for the defect's structures."]}}